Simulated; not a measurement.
{"formula": "Y2HfIr4Ga3", "space_group": "P-4m2", "property": "relaxed structure and formation energy", "method": {"name": "r²SCAN", "program": "our DFT code", "known_error": "On alloys and other crystals with few anions or none in our tests, it missed measured formation enthalpies by 0.05 eV per atom and volumes by 1.5% on average. Its competing phases and elements may have used any of our builds. Put on one zero, their energies agreed within 0.13 meV per atom in nine of ten, but about one magnetic run in fifty ended in another state."}, "notes": ["A learned potential took the relaxation's first steps, and DFT finished it. No distortion of lower symmetry was looked for, except any that an order of spins or orbitals brings, so the crystal may be unstable against one.", "The values with spin–orbit coupling rest on a further run, with no atom moved. All the others leave it out. In our tests on six compounds, our DFT code and VASP differed by 0.01 eV per atom on average in the coupling's effect on the formation energy.", "The hull is built from a list of measured and predicted phases of these elements, in the same method. Most of those were relaxed by a learned potential and then loosely by DFT, which in a few left the potential's cell as it was.", "In our tests the cohesive energies of 22 transition metals missed by 0.4 eV per atom on average, and a compound carries its elements' errors in proportion.", "The states at the Fermi level are averaged over about 0.1 eV.", "A label such as Ir1 counts that element's sites, in the structure's order.", "The formation energy is relative to hcp Y (ferromagnetic in r²SCAN, unlike the real metal; the moments lower that metal by about 40 meV per Y atom), hcp Hf, fcc Ir and α-Ga.", "Our list of phases has no other structure of this formula, so none was compared."], "values": {"formation_energy_eV_per_atom": -0.855, "energy_above_hull_meV_per_atom": 66, "cohesive_energy_eV_per_atom": 6.02, "band_gap_eV": 0.0, "states_at_fermi_level_per_eV_per_atom": 0.43, "unenhanced_sommerfeld_coefficient_mJ_per_K2_per_mol_of_atoms": 1.0, "density_g_per_cm3": 11.84, "volume_Å3_per_atom": 18.72, "magnetic_order": "none", "formation_energy_with_spin_orbit_eV_per_atom": -0.843, "band_gap_with_spin_orbit_eV": 0.0, "states_at_fermi_level_with_spin_orbit_per_eV_per_atom": 0.46, "dimensions_of_bonding": 3, "is_polar": false, "nearest_neighbours_Å": {"Ir–Ga": 2.47, "Hf–Ir": 2.62, "Y–Ga": 3.12}, "neighbours": {"Y": "7 Ga (4 at 3.12, 2 at 3.68 and 1 at 3.73 Å), 8 Ir (4 at 3.16 and 4 at 3.27 Å) and 2 Hf at 3.68 Å", "Hf": "4 Ir at 2.62 Å, 4 Ga at 2.94 Å and 4 Y at 3.68 Å", "Ir1 and Ir2": "4 Ga at 2.47 Å, 4 Ir at 2.94 Å and 4 Y at 3.16 Å [distorted cuboctahedron]", "Ir3": "3 Ga (1 at 2.48 and 2 at 2.62 Å), 2 Hf at 2.62 Å and 4 Y at 3.27 Å", "Ga1": "4 Ir at 2.62 Å, 4 Hf at 2.94 Å and 4 Y at 3.68 Å", "Ga2": "5 Ir (4 at 2.47 and 1 at 2.48 Å) and 4 Y at 3.12 Å"}, "shortest_distances_of_other_pairs_Å": {"Ga–Ga": 3.98}, "lowest_mixture_of_other_formulas": [{"formula": "YIrGa", "space_group": "Pnma", "share_of_atoms": 0.54, "formation_energy_eV_per_atom": -0.944, "structure_is_from": "the Materials Project"}, {"formula": "Hf2Ir5Ga", "space_group": "Pbam", "share_of_atoms": 0.24, "formation_energy_eV_per_atom": -0.9, "structure_is_by_analogy": true}, {"formula": "HfIrGa", "space_group": "P-62m", "share_of_atoms": 0.12, "formation_energy_eV_per_atom": -0.924, "structure_is_by_analogy": true}, {"formula": "Y2Ir3Ga5", "space_group": "Ibam", "share_of_atoms": 0.1, "formation_energy_eV_per_atom": -0.843, "structure_is_from": "Alexandria"}], "energy_above_that_mixture_meV_per_atom": 66}, "structure": {"cell": {"a": 4.152, "c": 10.86}, "sites": [["Y", "2g", 0, 0.5, 0.2803], ["Hf", "1a", 0, 0, 0], ["Ir", "1c", 0.5, 0.5, 0.5], ["Ir", "1d", 0, 0, 0.5], ["Ir", "2g", 0, 0.5, 0.8524], ["Ga", "1b", 0.5, 0.5, 0], ["Ga", "2g", 0, 0.5, 0.6237]], "relaxed_in": "r²SCAN", "before_relaxation": {"source": "a calculated one from the Alexandria database", "space_group": "P-4m2", "cell": {"a": 4.161, "c": 11.019}, "sites": [["Y", "2g", 0, 0.5, 0.2776], ["Hf", "1a", 0, 0, 0], ["Ir", "1c", 0.5, 0.5, 0.5], ["Ir", "1d", 0, 0, 0.5], ["Ir", "2g", 0, 0.5, 0.8523], ["Ga", "1b", 0.5, 0.5, 0], ["Ga", "2g", 0, 0.5, 0.6255]]}}, "notes_on_the_results": {"notes": ["No lower state came from starting with parallel spins."]}, "run_times": {"relaxation_and_ground_state": ["The learned potential PET-MAD, first guess at the structure, which DFT may not use (10 atoms): 9 s on 4 vCPUs (AMD EPYC).", "Our DFT code, r²SCAN single point, 5 runs (10 atoms): from 9 s (196 k-points, light settings) to 55 s (486 k-points) on 4 vCPUs (Intel Xeon), summing to 2.5 min.", "Our DFT code, r²SCAN relaxation (10 atoms, 196 k-points, 5 steps): 33 s on 4 vCPUs (Intel Xeon).", "Our DFT code, r²SCAN single point with band energies (10 atoms, 256 k-points, bands at 126 k-points): 10 s on 16 vCPUs (AMD EPYC).", "Our DFT code, r²SCAN single point with density of states (10 atoms, 147 k-points, 1,176-point k-mesh for the density of states): 66 s on 4 vCPUs (Intel Xeon).", "Our DFT code, r²SCAN+SOC single point with density of states (10 atoms, 147 k-points, 1,176-point k-mesh for the density of states): 82 s on 16 vCPUs (Intel Xeon).", "Together these used 42 vCPU-minutes."]}}